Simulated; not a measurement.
{"formula": "Ce2PuO4Se", "space_group": "P4/mmm", "property": "effective masses", "method": {"name": "r²SCAN+U without spin–orbit coupling or phonons, as the bare bands' conductivity masses, averaged over each edge's carriers at 300 K", "program": "The DFT code and BoltzTraP2 26.3.1"}, "notes": ["A carrier's mass is the harmonic mean over directions.", "The distance to the next band is the least at one k-point, among the states within 0.1 eV of the edge.", "The masses are averaged over magnetic domains.", "The moments are held in their order, which a real crystal may have lost at 300 K. Another order, even of nearly the same energy, can halve or double a heavy mass.", "These masses can depend strongly on the U, and with the same U two codes differed by a quarter in one of our tests. Real carriers in such a crystal may hop as small polarons, which are left out.", "In reality an actinide's 5f bands are much changed by spin–orbit coupling and by correlation, which are left out, so the figures for any edge that is made of them are only a rough guide.", "The remaining notes are on the crystal's structure and ground state.", "A partly filled 5f shell has several states in r²SCAN, and a calculation can end in one that is up to 0.1 eV per atom above the lowest, with another gap and another ranking of the magnetic orders.", "An order of f orbitals can distort a crystal far more here than it really does.", "r²SCAN puts the filled 5f levels of plutonium too high and the empty ones too low, so the real gap may be much wider than r²SCAN's, as it was by 1.5 to 2 eV in our tests of three dioxides.", "r²SCAN+U can choose the wrong magnetic order, or give one to a crystal that really has none."], "caution": "Some of these results are doubtful; see the notes after them.", "structure": {"cell": {"a": 3.917, "c": 9.004}, "sites": [["Ce", "2g", 0, 0, 0.2855], ["Pu", "1c", 0.5, 0.5, 0], ["O", "4i", 0, 0.5, 0.1495], ["Se", "1d", 0.5, 0.5, 0.5]], "relaxed_in": "r²SCAN+U (U = 1 eV on Ce)", "starting_structure": "a calculated one from the Alexandria database"}, "values": {"electron_mass_mₑ": 15, "electron_masses_by_direction_mₑ": {"in the ab plane": 17, "along c": 11}, "electron_density_of_states_mass_mₑ": 13, "effective_density_of_conduction_states_at_300_K_per_cm3": 1.2e+21, "distance_to_the_next_conduction_band_of_its_spin_eV": 0.0, "hole_mass_mₑ": 6.5, "hole_masses_by_direction_mₑ": {"in the ab plane": 13, "along c": 3.2}, "hole_density_of_states_mass_mₑ": 8.8, "effective_density_of_valence_states_at_300_K_per_cm3": 6.6e+20, "distance_to_the_next_valence_band_of_its_spin_eV": 0.08}, "ground_state": {"method": "r²SCAN+U", "program": "dft", "energy_above_hull_meV_per_atom": 5, "magnetic_order": "antiferromagnetic"}, "notes_on_the_results": {"notes": ["The gap of these bands, 0.17 eV, is well under HSE06's, 1.24, so their edges may be other states than the real ones, or have other shapes.", "The conduction band may be cerium's 4f, which r²SCAN misplaces.", "The magnetic cell is twice as large as the crystal's primitive cell. That folds the bands, so the next band can be the same one, brought from another wavevector.", "The remaining notes are on the crystal's structure and ground state.", "The ground state's moments on plutonium are the spins alone, without the orbital moments that spin–orbit coupling brings. The real moments on plutonium, and their order, may be quite different, or they may vanish.", "An order of the f orbitals strains the crystal by up to 1.0% and shifts atoms by up to 0.06 Å, which is averaged out in the structure that is given."], "on_the_method": {"known_error": "We have no test on magnets or on bands as narrow as its electrons' and holes', whose masses depend strongly on the functional and the U, and whose real carriers often hop as small polarons."}}, "run_times": {"this_property": ["r²SCAN+U single point with band energies, 4 runs (16 atoms, 384 k-points, spin-polarised): from 9.1 min (bands at 302 k-points) to 11 min (bands at 320 k-points) on 16 vCPUs (Intel Xeon), summing to 41 min.", "BoltzTraP2, band interpolation and Boltzmann transport (16 atoms, 8 bands, 371 irreducible k-points): 4 s on 4 vCPUs (AMD EPYC).", "Together these used 11 vCPU-hours."]}}